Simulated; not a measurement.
{"step": "the O vacancy + H₂ → 2 H on its cations", "site": "a vacancy of O", "place": "2.7 Å into the amorphous Al₂O₃ from interface 1, the Ga face, (0001), of Al₀.₂₅Ga₀.₇₅N under Al₂O₃", "stack": "Al₂O₃ on Al₀.₂₅Ga₀.₇₅N(0001)", "series": ["the reactions of one O vacancy (at O234, a vacancy of O) in a stack of Al₂O₃ on Al₀.₂₅Ga₀.₇₅N(0001), by the reagent", "the step the O vacancy + H₂ → 2 H on its cations, at the O vacancy of amorphous Al₂O₃ in a stack of Al₂O₃ on Al₀.₂₅Ga₀.₇₅N(0001), by its depth at interface 1, the Ga face, (0001), of Al₀.₂₅Ga₀.₇₅N under Al₂O₃"], "model": "The clean cell has 285 atoms and is 11.5 × 11.5 Å in the plane. It repeats 13 Å of Al₀.₂₅Ga₀.₇₅N and 11 Å of amorphous Al₂O₃, with no vacuum. The cell is a periodic stack of 13 Å of Al₀.₂₅Ga₀.₇₅N(0001), at GaN's r²SCAN lattice in the plane, and 11 Å of amorphous Al₂O₃, of about 3.2 g/cm³. The alloy's Al atoms lie at random, while its band edges are those of an ordered crystal. The channel's two faces have 12 N–Al, 10 Ga–O, 4 Al–O, 3 N–H and 1 Ga–H bonds. The film has just enough oxygen to close every shell. The learned potentials NEP89 and PET-MAD melted the film and cooled it over about 110 ps, with restraints that kept the faces' chosen bonds, the layers and a small dipole, and hindered its crystallising. It was chosen from several such quenches for a clean gap and a weak field in the channel, in r²SCAN, as Al₂O₃ on GaN(0001), whose elements were then changed. r²SCAN made and undid 24 defects in it, to let it settle, and relaxed its atoms and its period. A real interface has many local structures, and this is only one model. The disorder of so small a cell leaves a built-in field of about 0.6 V/nm in the film, in HSE06, which shifts its levels with depth. The Al₂O₃ has partly ordered, following the crystal, with its O in five planes, so it is no true glass, though its band edges are taken as the glass's.", "method": "Plane-wave PAW DFT in our DFT code, with waves that fade out about a cutoff of 510 eV and end at 561, the one k-point (¼, ¼, ¼) and 0.01 eV of Gaussian smearing. A model of springs sketched routes for this step, with its possible partners and the sides from which they meet. A learned potential followed those, and proposed 2 routes. The meta-GGA r²SCAN took a single point at each one's top, and relaxed the ends of the lowest 1, with all atoms free in a fixed lattice. It ran a climbing-image nudged elastic band of five inner images on 1 of them. The screened hybrid HSE06 then relaxed that route's ends and band again. The values in the double range-separated hybrid HISS are single points on HSE06's structures. The values in r²SCAN+rVV10 and the GGA RPBE are single points on r²SCAN's structures. The periodic images of each stage's fitted dipole are removed by this study's own model of layered dielectrics. Every functional's start, top and end were solved with a search for lower electronic states. This is one step at one site of one model, and another mechanism can be lower. The energies have no vibrations, tunnelling or temperature.", "known_errors": "Against 10 measured activation energies of H₂'s reaction with dangling bonds and of the H's loss, with zero-point terms, HSE06 was 0.35 eV off on average (16% of their size). That missed our marks, but beat predicting no change between like cases. The others' mean misses were: HISS 0.36 eV (17%), r²SCAN 0.39 eV (18%). At the Si and Ge of a channel, its barriers counted from H₂ in the gas were on average 0.33 eV too low (21%), and its energies to free an H atom 0.48 eV too high (18%). Some of the measured barriers count from H₂ dissolved in the oxide, which could move that first error by 0.1 eV (6%) either way. Those are all in Si, SiGe, SiC or SiO₂, and no other material's, passivant's or step's energy was checked. In 162 cases drawn at random, a wider search from another seed found a top over 0.1 eV lower in r²SCAN for 11, by up to 1.05 eV (65% of its barrier). In 124 cases, VASP's r²SCAN barrier on the same structures differed by 0.01 eV on average (0.9%). A site alone was relaxed once from the clean stack's structure, with no search for lower forms. ", "conventions": "The reaction energy is the end's less the start's. Each is this route's own local minimum, with the reactants or the products side by side, and their lowest form can lie well under it. Atoms keep their numbers in the clean stack, but for added ones and the site's own H, which follow those, and z runs across the layers. Each near atom is given in one periodic image, so a bond may cross the cell's edge. An IAO charge is an atom's charge in our DFT code's intrinsic atomic orbitals.", "bonds_in_HSE06": {"broken": ["Al189–Al276", "H286–H287"], "formed": ["Al189–H286", "O197–Al275", "Al209–H286", "Al276–H287"]}, "barrier_eV": {"HSE06": 0.43, "HISS": 0.48}, "reverse_barrier_eV": {"HSE06": 2.31, "HISS": 2.56}, "reaction_energy_eV": {"HSE06": -1.88, "HISS": -2.09}, "agreement_of_the_functionals": {"spread_of_the_barrier": "0.13 eV, or 30% of HSE06's barrier", "all_give_the_reaction_energy_one_sign": true}, "paths": {"HSE06": {"distance_along_it_angstrom": [0.0, 0.4, 0.75, 1.2, 1.8, 2.48, 2.9], "uncorrected_energy_eV": [0.0, 0.06, 0.23, 0.43, -0.67, -1.77, -1.88], "lengths_angstrom": {"Al189–Al276": [2.79, 2.82, 2.88, 3.01, 3.17, 3.24, 3.28], "Al189–H286": [3.01, 2.81, 2.57, 2.32, 2.01, 1.8, 1.8], "Al196–H286": [4.49, 4.34, 4.14, 3.85, 3.42, 2.84, 2.61], "O197–Al275": [2.36, 2.19, 2.13, 2.09, 2.06, 2.05, 2.05], "Al209–H286": [2.74, 2.58, 2.43, 2.25, 2.0, 1.85, 1.87], "Al276–H287": [2.05, 2.03, 2.04, 2.02, 1.97, 1.72, 1.66], "H286–H287": [0.76, 0.77, 0.78, 0.94, 1.56, 2.11, 2.26]}}}, "rates": {"about": "Estimates as (kT/h) exp(−barrier/kT), with any zero-point term above, and with no entropy or tunnelling. They are for atoms that already lie as at that end, so the supply of a reactant isn't in them. A barrier under 0.15 eV has none, nor has a path with no top between its ends, or an end that is held or that lies over a dip. The isotope ratio is from the harmonic partition functions of the modes above. An error of 0.1 eV is a factor of 18 at 125 °C, and of 6 at 400 °C.", "forward at 125 °C": {"log10_per_second": {"HSE06": 8.8, "HISS": 8.2}, "spread_in_decades": 1.6, "rate_over_that_with_D_for_every_moving_H": 3.0}, "forward at 400 °C": {"log10_per_second": {"HSE06": 10.7, "HISS": 10.3}, "spread_in_decades": 1.0, "rate_over_that_with_D_for_every_moving_H": 2.2}, "reverse at 125 °C": {"log10_per_second": {"HSE06": -15.4, "HISS": -18.6}, "spread_in_decades": 6.9, "rate_over_that_with_D_for_every_moving_H": 1.8}, "reverse at 400 °C": {"log10_per_second": {"HSE06": -3.6, "HISS": -5.5}, "spread_in_decades": 4.1, "rate_over_that_with_D_for_every_moving_H": 1.5}}, "electrons_in_HSE06": {"gap of Al₀.₂₅Ga₀.₇₅N, eV": 3.71, "start": {"iao_charges": {"H286": 0.04, "H287": 0.06, "Al276": 0.93, "Al189": 0.99, "Al209": 1.11, "Al196": 1.34}, "localised orbitals over the valence edge of Al₀.₂₅Ga₀.₇₅N": [{"eV": 1.63, "spin": "both", "filling": 1.0, "largest_shares": {"Al276": 0.25, "Al189": 0.17, "Al209": 0.12, "O217": 0.05}}]}, "top": {"iao_charges": {"H286": 0.06, "H287": -0.17, "Al276": 1.04, "Al189": 1.05, "Al209": 1.14, "Al196": 1.34}, "localised orbitals over the valence edge of Al₀.₂₅Ga₀.₇₅N": [{"eV": 1.87, "spin": "both", "filling": 1.0, "largest_shares": {"H287": 0.18, "H286": 0.17, "Al276": 0.12, "Al189": 0.1}}]}, "end": {"iao_charges": {"H286": -0.27, "H287": -0.28, "Al276": 1.18, "Al189": 1.2, "Al209": 1.26, "Al196": 1.35}, "localised orbitals over the valence edge of Al₀.₂₅Ga₀.₇₅N": [{"eV": 0.01, "spin": "both", "filling": 1.0, "largest_shares": {"H287": 0.32, "O217": 0.28, "O197": 0.07}}]}}, "ends_in_HSE06": {"start": [{"atom": "H286", "bonds_angstrom": {"H287": 0.764}}, {"atom": "H287", "bonds_angstrom": {"H286": 0.764}}, {"atom": "Al276", "bonds_angstrom": {"O153": 1.799, "O154": 1.88, "O206": 1.903, "Al189": 2.795}, "bond_angles_degrees": [90.1, 94.9, 103.1, 112.8, 117.1, 137.5]}, {"atom": "Al189", "bonds_angstrom": {"O261": 1.805, "O164": 1.862, "O267": 1.911, "O246": 2.044, "O233": 2.054, "Al276": 2.795}}, {"atom": "Al209", "bonds_angstrom": {"O217": 1.719, "O239": 1.827, "O181": 1.874, "O233": 1.929}, "bond_angles_degrees": [80.6, 88.2, 100.0, 105.2, 116.7, 154.3]}, {"atom": "Al196", "bonds_angstrom": {"O181": 1.753, "O153": 1.816, "O152": 1.825, "O163": 1.843}, "bond_angles_degrees": [97.8, 102.5, 106.1, 111.2, 114.3, 122.2]}], "end": [{"atom": "H286", "bonds_angstrom": {"Al189": 1.796, "Al276": 1.801, "Al209": 1.872}, "bond_angles_degrees": [97.5, 123.9, 131.8]}, {"atom": "H287", "bonds_angstrom": {"Al276": 1.664}}, {"atom": "Al276", "bonds_angstrom": {"H287": 1.664, "H286": 1.801, "O154": 1.812, "O206": 1.855, "O153": 1.858}}, {"atom": "Al189", "bonds_angstrom": {"O261": 1.776, "H286": 1.796, "O267": 1.851, "O164": 1.866, "O246": 1.901, "O233": 2.019}}, {"atom": "Al209", "bonds_angstrom": {"O217": 1.698, "O239": 1.789, "O181": 1.839, "O233": 1.86, "H286": 1.872}}, {"atom": "Al196", "bonds_angstrom": {"O181": 1.75, "O153": 1.82, "O152": 1.828, "O163": 1.844}, "bond_angles_degrees": [102.1, 104.2, 106.6, 112.4, 112.5, 117.9]}]}, "near_atoms_in_HSE06_angstrom": {"start": {"H287": [0.27, 0.35, -0.33], "H286": [0.0, -0.21, 0.11], "Al178": [0.61, 1.63, 1.3], "Al276": [0.18, -1.28, -1.56], "O197": [0.44, 2.3, -0.28], "O217": [0.38, -1.57, 1.52], "O207": [2.09, 0.53, 1.26], "Al174": [1.94, -1.24, 0.92], "O267": [-2.35, 0.12, -0.52], "O170": [-1.07, 1.24, 1.81], "O154": [-0.24, 0.32, -2.44], "O206": [1.94, -1.45, -0.85], "Al275": [-1.39, 1.66, -1.64], "Al262": [-2.28, -0.03, 1.44], "Al209": [-0.58, -2.8, 0.79], "O233": [-2.14, -1.8, 1.32], "Al189": [-2.44, -1.78, -0.71], "O153": [0.51, -2.64, -2.7], "O164": [-2.84, -1.42, -2.5], "O181": [0.33, -4.13, -0.16], "Al211": [-3.76, 0.08, -1.94], "O261": [-2.76, -3.54, -0.47], "Al196": [0.11, -4.22, -1.9], "O246": [-4.35, -1.67, 0.01], "O239": [-0.63, -4.15, 2.02], "O225": [-0.45, 4.86, -0.56], "Al253": [-4.34, -3.36, 0.67], "O163": [-1.51, -4.66, -2.66], "Al252": [0.12, -5.59, 1.03], "O152": [1.52, -5.18, -2.54]}, "top, those over 0.1 Å from the start": {"H287": [0.0, 0.0, 0.0], "H286": [-0.46, -0.81, -0.16], "Al178": [0.53, 1.5, 1.19], "Al276": [0.3, -1.18, -1.61], "O197": [0.33, 2.26, -0.38], "O217": [0.43, -1.69, 1.63], "Al275": [-1.28, 1.72, -1.59]}, "end, those over 0.1 Å from the start": {"H287": [0.16, -0.04, -0.13], "H286": [-0.87, -1.96, -0.73], "Al178": [0.53, 1.41, 1.1], "Al276": [0.4, -0.95, -1.51], "O197": [0.34, 2.29, -0.41], "O217": [0.38, -1.66, 1.57], "O267": [-2.43, 0.03, -0.48], "O154": [-0.18, 0.45, -2.5], "O206": [2.04, -1.49, -0.84], "Al275": [-1.22, 1.79, -1.63], "Al209": [-0.63, -2.85, 0.9], "Al189": [-2.65, -1.8, -0.65], "O153": [0.44, -2.44, -2.62], "O181": [0.23, -4.08, -0.16], "Al211": [-3.68, 0.15, -1.95], "Al196": [0.11, -4.08, -1.9], "O246": [-4.4, -1.74, 0.09], "Al253": [-4.39, -3.43, 0.73], "O152": [1.52, -5.06, -2.53]}}, "run_times": ["r²SCAN relaxation in our DFT code (285 atoms): 55 s on 16 vCPUs (AMD EPYC).", "r²SCAN single point with a search for lower states in our DFT code, 5 runs (284 to 286 atoms): 111 to 466 s each on 16 vCPUs (AMD EPYC, Intel Xeon).", "sketches of the reaction's routes from a model of springs: 6 s on 2 vCPUs (AMD EPYC).", "searches for saddles and their ends with a learned potential, and not DFT (286 atoms): 134 s on one shared H100.", "r²SCAN single point in our DFT code, 2 runs (286 atoms): 41 to 52 s each on 16 vCPUs (Intel Xeon).", "r²SCAN relaxation of a reaction's end in our DFT code, 3 runs (284 to 286 atoms): 69 to 217 s each on 16 vCPUs (AMD EPYC, Intel Xeon).", "r²SCAN elastic band in our DFT code (286 atoms): 730 s on 16 vCPUs (AMD EPYC).", "HSE06 relaxation in our DFT code (285 atoms): 322 s on 16 vCPUs (AMD EPYC).", "HSE06 single point with a search for lower states in our DFT code (285 atoms): 36 s on one H200.", "HSE06 relaxation of a reaction's end in our DFT code, 3 runs (284 to 286 atoms): 292 to 700 s each on 16 vCPUs (AMD EPYC, AMD EPYC 9755, Intel Xeon).", "HSE06 elastic band in our DFT code (286 atoms): 6,812 s on 32 vCPUs (Intel Xeon).", "HSE06 single point with a search for lower states in our DFT code, 4 runs (284 to 286 atoms): 670 to 1,344 s each on 32 vCPUs (AMD EPYC, Intel Xeon).", "HISS single point with a search for lower states in our DFT code, 4 runs (284 to 286 atoms): 828 to 1,501 s each on 32 vCPUs (AMD EPYC, Intel Xeon).", "HISS single point with a search for lower states in our DFT code (285 atoms): 59 s on one H200.", "RPBE single point with a search for lower states in our DFT code, 5 runs (284 to 286 atoms): 106 to 154 s each on 16 vCPUs (AMD EPYC, Intel Xeon).", "r²SCAN+rVV10 single point with a search for lower states in our DFT code, 5 runs (284 to 286 atoms): 135 to 275 s each on 16 vCPUs (AMD EPYC, Intel Xeon).", "r²SCAN displacements of hydrogen in our DFT code, 3 runs (286 atoms): 358 to 594 s each on 16 vCPUs (AMD EPYC, Intel Xeon)."]}